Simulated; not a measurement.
{"formula": "WRu3", "space_group": "Pm-3m", "property": "optical response and colour of a metal", "method": {"name": "r²SCAN", "program": "dft", "known_error": "In our tests on 21 metals, its reflectance near 633 nm missed the measured one by 4 percentage points in the median, but by 19 to 28 in copper, TiN and AuAl₂, and in an earlier test by 38 in VN."}, "notes": ["The spectrum is that of independent particles, without local fields or spin–orbit coupling. The free electrons' damping isn't calculated, but taken as 0.1 eV. The transitions between bands are smeared by 0.1 eV, and their lifetimes, which would smooth peaks and dips, are left out.", "A reflectance is a flat surface's at normal incidence, and the colour is that of its mirror reflection in daylight. They and ε are means over polarisations. The film is free-standing and has that mean ε, and the sunlight is AM1.5G. The sphere is far smaller than the wavelength, and a value for a range is a mean over photon energy.", "The lowest plasmon is taken as the first energy at which ε₁ rises through zero with an ε₂ under 2, or under 5 if that zero is sharp. The strongest peak of energy loss can lie far higher. Over 8 eV ε₁ often grazes zero, so the plasmon can be many eV wide, and another zero could have counted. Its energy hasn't been tested against measurement."], "caution": "The crystal's structure or ground state is in some doubt; see the notes after the results.", "structure": {"cell": {"a": 3.833}, "sites": [["W", "1a", 0, 0, 0], ["Ru", "3c", 0, 0.5, 0.5]], "relaxed_in": "r²SCAN", "starting_structure": "a calculated one from the Alexandria database"}, "values": {"unscreened_plasma_energy_of_free_electrons_eV": 7.6, "lowest_plasmon_eV": 10.35, "interband_onset_eV": null, "reflectance_percent": {"450 nm": 66, "550 nm": 67, "633 nm": 67, "650 nm": 67}, "permittivity_at_633_nm": {"ε1": -7.1, "ε2": 38}, "interband_ε2": {"0.5 eV": 86, "0.75 eV": 48, "1 eV": 63, "1.25 eV": 48, "1.5 eV": 56, "2 eV": 37, "3 eV": 29, "5 eV": 12}, "plasmonic_quality_−ε1/ε2_at_633_nm": 0.19, "colour_CIELAB": {"L*": 85, "a*": -2, "b*": 0, "C*": 2}, "sunlight_absorbed_by_an_opaque_piece_percent": 28, "daylight_through_a_10_nm_film_percent": 9, "absorption_of_a_small_sphere_in_water_um2_per_um3": {"400 to 700 nm": 7.4, "700 to 1350 nm": 2.6}, "mean_interband_ε2_from_800_to_2500_nm": 55}, "ground_state": {"method": "r²SCAN", "program": "dft", "energy_above_hull_meV_per_atom": 38, "magnetic_order": "none"}, "notes_on_the_results": {"notes": ["With the transitions between bands, the lowest plasmon lies at 10.35 eV, where the mean ε₁ rises through zero and ε₂, with the free electrons' part, is 1.4.", "The mean ε₂ of the transitions between bands is already over 1 at 0.3 eV, the lowest energy that is looked at, so no onset is given. A clear window, in which it stays under 1 just above the plasmon, is looked for only where the plasmon lies under 5 eV.", "The absorption of a small sphere of it in water has no strong, clear peak between 0.5 and 5 eV, but rises to 25 μm² per μm³ by 5 eV. The sphere's plasmon needs ε₁ near −3.5 and a small ε₂.", "The remaining notes are on the crystal's structure and ground state.", "The crystal lies 38 meV per atom above another structure of this formula, one from the Materials Project in space group P6_3/mmc."]}, "run_times": {"this_property": ["r²SCAN single point with independent-particle optics (4 atoms, 11×11×11 k-mesh, 39 empty bands): 1.7 min on 4 vCPUs (AMD EPYC)."]}}